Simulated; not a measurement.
{"formula": "Ag2Sc2HfS6", "space_group": "P-31m", "property": "point defect", "of": {"defect": "S vacancy"}, "method": {"name": "HSE06 supercell at one k-point, with the atoms held where r²SCAN left them after a search in PBEsol, and corrected for its size", "program": "VASP 6.6.1, with our DFT code for the band gap and the permittivities, and pydefect 0.10.1 for the correction", "known_error": "Seven anion vacancies' levels were 0.5 eV from measured ones on average."}, "notes": ["Only the nearest neighbours are listed, so longer bonds may be left out.", "The remaining notes are on the crystal's structure and ground state.", "r²SCAN puts Cu's and Ag's filled d levels too high, so such a compound's gap is typically 0.6 to 1.1 eV too narrow, and can close."], "caution": "Some of these results are doubtful; see the notes after them.", "values": {"host_band_gap_eV": 1.86, "stable_charges": [2, 0], "further_charges_may_be_stable": true, "transition_levels": [{"charges": "+2/0", "above_valence_band_eV": 1.01, "below_conduction_band_eV": 0.86}]}, "structure": {"cell": {"a": 6.383, "c": 6.392}, "sites": [["Ag", "2c", "1/3", "2/3", 0], ["Sc", "2d", "1/3", "2/3", 0.5], ["Hf", "1b", 0, 0, 0.5], ["S", "6k", 0.3284, 0, 0.2735]], "relaxed_in": "r²SCAN", "starting_structure": "a calculated one from the Alexandria database"}, "ground_state": {"method": "r²SCAN", "program": "our DFT code", "energy_above_hull_meV_per_atom": 20, "magnetic_order": "none"}, "notes_on_the_results": {"notes": ["The perfect crystal gains by a distortion that a defect or a carrier set off in another calculation, so it is probably unstable at 0 K, and these numbers are for the undistorted form.", "Charges from +2 to 0 were calculated, in a supercell of 66 atoms whose images lie 11.1 Å apart. There, at one mean-value k-point, away from Γ, VASP relaxed eight defect structures with PBEsol, and then, with r²SCAN, the best at each charge that the defect held. A relaxation stops, often at its first step in the second functional, once it is predicted to gain under 4 meV more in the first or 8 meV in the second, and that gain is counted. One that runs out of steps may have up to 50 meV left. The size correction (after Kumagai and Oba) uses a static permittivity of 12 to 29 by axis. Of two sites it is on the one that is lowest at a charge of +2, by 0.01 eV in PBEsol. Its other charges were started only there, and on another site its levels may differ.", "VASP then ran HSE06 on three of the defect's structures and on the perfect cell, with the atoms held. Those are the states that were stable in r²SCAN or might become so, and the hybrid hasn't tested any other charge. The valence-band top is the perfect cell's highest level, moved by r²SCAN's step from its k-point to the true top, and the gap of 1.9 eV is HSE06's by our DFT code. These values leave out spin–orbit coupling, which narrows the ground state's gap by 0.02 eV.", "As the Fermi level rises through the gap, the defect's charge goes from +2 to 0. (+2/0) lies 1.01 eV above the valence-band top and 0.86 eV below the conduction-band bottom. It takes more than one electron at once (negative U), and there the charge +1 lies 0.48 eV higher. No negative state was found to be stable in the gap.", "Counting from the valence-band top, the study from r²SCAN's energies, in the same gap, has (+2/0) at 0.89 eV.", "At a charge of +2, its nearest Hf (at first 2.55 Å away) moves about 0.4 Å outwards, its 2 nearest Sc (at first 2.59 Å away) move about 0.2 Å outwards, and its 2 nearest Ag (at first 2.77 Å away) move about 0.3 Å outwards. At a charge of 0, one Ag atom nearby moves 1.9 Å, and then has 2 Ag at 2.60 to 3.17 Å, 3 S at 2.64 to 2.80 Å, 1 Sc at 2.95 Å and 1 Hf at 3.16 Å, while one other Ag atom moves 1.8 Å towards the site.", "At a charge of +2 at least one starting structure didn't settle, or rearranged the whole cell, and is left out. No run was made at a negative charge, since the search stops where PBEsol shows no level of the defect's own for more electrons, so such a state isn't ruled out.", "The remaining notes are on the crystal's structure and ground state.", "The crystal's relaxation began in space group C2/m with 11 atoms in the primitive cell, and ended within 0.03 Å of the higher symmetry of space group P-31m."]}, "run_times": {"this_property": ["Our DFT code, r²SCAN single point, 2 runs (11 atoms): 7 s (36 k-points) and 14 s (180 k-points) on 4 vCPUs (Intel Xeon).", "Our DFT code, HSE06 single point with band energies (11 atoms, 81 k-points, bands at 8 k-points): 3.6 min on 16 vCPUs (AMD EPYC).", "Our DFT code, r²SCAN single point with band energies (11 atoms, 90 k-points, bands at 4 k-points): 14 s on 4 vCPUs (Intel Xeon).", "Our DFT code, r²SCAN DFPT Γ-point phonons, permittivity and Born charges with their ground state (11 atoms, 72 k-points, 7×7×7 k-mesh for the density and further k-points of its own for the field's response): 1.8 min on 16 vCPUs (AMD EPYC).", "pydefect, finite-size charge corrections, 11 runs: 2 to 3 s each on 4 vCPUs, summing to 26 s.", "Its runs, timed or not, include those on the perfect crystal, and the semilocal search for the defect's structures."]}}